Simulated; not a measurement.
{"formula": "Rh3Pt", "space_group": "Pm-3m", "property": "magnetic ground state among collinear orders", "method": {"name": "r²SCAN", "program": "dft", "known_error": "On metals with no moment on V to Ni or in an f shell in our tests, it told rightly whether a magnet has a net moment or is an antiferromagnet in 4 of 7, gave moments to 7 of 18 that have no magnetic order, and made weak magnets' moments several times too large. Its competing phases and elements may have used any of our builds. Put on one zero, their energies agreed within 0.13 meV per atom in nine of ten, but about one magnetic run in fifty ended in another state."}, "notes": ["The values leave out spin–orbit coupling."], "values": {"magnetic_order": "none", "kind_of_order_is_decided_in_this_method": true, "net_moment_μB_per_formula_unit": 0.0}, "structure": {"cell": {"a": 3.835}, "sites": [["Rh", "3c", 0, 0.5, 0.5], ["Pt", "1a", 0, 0, 0]], "relaxed_in": "r²SCAN", "starting_structure": "a calculated one from the Materials Project"}, "ground_state": {"method": "r²SCAN", "program": "dft", "energy_above_hull_meV_per_atom": 3}, "notes_on_the_results": {"notes": ["No lower state came from starting with parallel or opposed spins. The first, coarse run had moments, which died in the relaxation."]}}